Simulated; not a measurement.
{"material": "amorphous SiO₂/largely crystalline HfO₂ with an oxide layer of 50% Lu and 50% Nb", "family": "dipole layers between amorphous silica and largely crystalline hafnia", "design": {"dopant": "Nb", "codopant": "Lu", "share": 50}, "added_cations_1e14_per_cm2": {"Lu": 3.63, "Nb": 3.63}, "method": "Learned potentials made this structure. NEP89 quenched the two films, and PET-MAD relaxed them, and then, with every mass set to 25 u, melted the middle of the stack at 5000 K, held it at 3200 K for 4.5 ps, cooled it to 1400 K in 9 ps and then to 100 K, and relaxed it. r²SCAN at 500 eV (PAW, Γ point, dipole correction) then relaxed it for up to 12 steps, towards 0.12 eV/Å. Atoms tagged 0 stayed where the potentials put them, and those tagged 2 moved as one body. The undoped stacks' and crystalline oxides' values were calculated beforehand in the DFT code, with the same PAW files. A threshold shift is the vacuum step of a blank, which is the same stack with a layer of HfO₂, less this stack's.", "check_against_measurements": "This method missed its check: for six elements, differences between mean shifts were 0.32 V off, where 0.25 was allowed and predicting no change gives 0.44. That supports a large change's direction, and not its size. The other quantities are unchecked. No measured shift was compared for Lu. No measured shift was compared for Nb.", "limits": "There is no silicon channel, gate metal or fixed charge, and the layer was put at the interface by hand. The potentials have no explicit long-range electrostatics. PET-MAD's energies favour large dipoles more than r²SCAN's do, so it probably exaggerates differences between layers. The slab's free faces can set its gap. The melt's height is fixed by an assumed volume for each oxide, which the added thickness mostly repeats.", "note": "This is one small glass. Its step scatters from glass to glass by 0.6 to 1.2 V, depending on the layer, so only the mean of many is a prediction. A state's shares are as the DFT code divides it among the atoms, and another division would give other shares.", "zero_of_the_shifts": "The blank only adds HfO₂ to HfO₂, which should shift nothing, yet its vacuum step lies 0.26 ± 0.05 V from that of the stack with no layer, for an unknown cause. So the zero of these shifts is unsure by about that much, and those from the blank were mostly more negative than the measured ones.", "threshold_shift_of_all_cells_V": {"mean": 0.104, "standard_error": 0.074, "cells": 128, "mean_from_the_stack_with_no_layer": 0.369}, "r2SCAN": {"vacuum_step_hafnia_less_silica_eV": 0.56, "slab_gap_eV": 2.69, "highest_filled_state_shares": {"O": 0.95, "Si": 0.0, "Hf": 0.05, "Nb": 0.0, "Lu": 0.0}, "lowest_empty_state_shares": {"O": 0.32, "Si": 0.01, "Hf": 0.03, "Nb": 0.63, "Lu": 0.01}, "threshold_shift_V": -1.956, "largest_force_left_eV_per_angstrom": 1.485, "dopants": {"Lu": {"effective_coordination_number": 5.61, "oxygen_bond_angstrom": 2.207, "share_of_its_oxygens_on_Si": 0.3, "share_of_its_oxygens_on_Hf": 0.7}, "Nb": {"effective_coordination_number": 5.19, "oxygen_bond_angstrom": 1.962, "share_of_its_oxygens_on_Si": 0.14, "share_of_its_oxygens_on_Hf": 0.86}}, "Si_O_Si_bridges": 44, "oxygens_on_one_Si": 8, "O_O_bonds": 0}, "structure_from_the_learned_potentials": {"cell_angstrom": [10.5, 10.5, 29.0], "elements": "O O Si O Si O O O O O Si Si O O O O O O O Si O O Si O O O O O Si O O O O Si O Si O Si O O Si O O O Si O O O Si O Si Si Si Si Si O O O O O O O O O Si Si Si Si O Si O Si O O O Hf O O O O O O O Hf Hf O O O O O Hf Hf O O O O O O Hf Hf O O Hf O Hf O O Hf Hf O Hf Hf O O Hf O Hf O O Hf O O O O O O Hf O Hf O O Hf O O O Hf O Hf Hf O O Hf Hf O Nb O Lu O Nb O Lu O Lu O O O Lu O Nb O O Nb O O O O O O", "tags": "111011001000011111000100110010101011101010011011010000000011000001111111212212121112222111212211112111111221122112221222212122221122111211222112111111111111111111111111", "positions_angstrom": [[2.291, 3.475, 11.843], [10.214, 4.654, 9.295], [1.187, 0.648, 8.998], [2.556, 7.418, 8.495], [9.058, 9.008, 14.601], [4.9, 1.936, 13.627], [2.048, 0.667, 7.668], [3.734, 3.728, 5.735], [1.311, 9.636, 9.603], [0.396, 8.59, 7.451], [4.088, 7.032, 8.145], [5.14, 9.681, 6.616], [4.251, 5.845, 7.057], [2.272, 1.195, 12.811], [8.796, 7.38, 14.442], [8.005, 4.016, 12.183], [0.21, 7.29, 9.674], [0.754, 5.562, 11.505], [7.866, 5.01, 7.346], [4.957, 4.532, 6.419], [5.914, 10.472, 7.817], [8.149, 0.025, 9.191], [1.022, 4.642, 8.308], [4.654, 8.32, 7.355], [6.91, 1.665, 11.905], [6.369, 9.011, 10.069], [7.579, 8.41, 7.646], [7.849, 2.363, 8.085], [8.333, 2.422, 12.152], [9.134, 9.117, 5.574], [9.094, 2.095, 13.561], [1.551, 3.405, 7.396], [7.107, 4.246, 9.72], [1.189, 8.236, 8.799], [5.191, 10.276, 12.267], [10.163, 5.938, 10.342], [4.56, 7.927, 11.606], [7.139, 3.821, 8.165], [3.482, 5.626, 11.581], [9.204, 5.132, 5.203], [2.156, 4.9, 11.053], [6.347, 9.361, 5.54], [3.873, 10.435, 5.943], [2.224, 4.828, 9.422], [5.839, 8.924, 11.596], [7.524, 7.031, 5.459], [6.125, 5.768, 11.575], [10.262, 1.268, 8.591], [2.306, 0.413, 6.085], [1.824, 1.602, 10.12], [7.704, 5.474, 5.797], [7.001, 9.549, 8.641], [0.225, 5.644, 5.59], [2.143, 3.384, 5.855], [7.676, 8.526, 6.021], [5.615, 3.677, 7.636], [6.231, 4.824, 5.39], [2.024, 1.841, 5.351], [4.871, 6.525, 9.442], [9.034, 2.073, 10.7], [0.423, 7.21, 5.134], [0.58, 5.734, 7.184], [1.295, 9.807, 5.419], [1.266, 4.502, 5.026], [0.193, 8.676, 5.859], [4.759, 6.432, 11.046], [7.47, 5.04, 11.065], [8.776, 1.505, 9.174], [8.652, 6.132, 10.836], [5.378, 1.415, 12.196], [4.266, 1.894, 11.098], [2.659, 1.921, 11.423], [9.144, 6.952, 22.14], [6.968, 3.677, 15.274], [7.395, 9.704, 23.913], [5.648, 8.416, 23.534], [0.471, 8.238, 19.854], [2.149, 4.432, 21.95], [2.744, 7.45, 15.563], [3.899, 2.022, 23.972], [6.335, 4.295, 17.86], [5.244, 8.811, 15.048], [9.346, 5.83, 18.152], [9.151, 3.173, 23.538], [0.396, 0.588, 22.439], [5.653, 4.424, 21.953], [0.4, 2.022, 23.967], [10.481, 1.617, 16.109], [7.184, 6.53, 16.195], [4.484, 0.386, 16.28], [9.146, 8.416, 23.532], [5.369, 10.151, 19.876], [3.892, 9.706, 23.908], [7.396, 7.264, 23.96], [7.447, 1.138, 16.572], [3.725, 0.791, 20.339], [4.218, 3.943, 16.006], [7.297, 5.607, 20.295], [7.396, 5.833, 22.433], [6.201, 10.034, 16.639], [1.006, 0.774, 20.16], [5.769, 8.82, 18.261], [0.657, 6.597, 18.76], [7.209, 0.299, 20.281], [1.919, 9.476, 19.771], [3.894, 7.266, 23.96], [3.897, 4.461, 23.905], [2.355, 2.524, 20.07], [1.454, 8.825, 16.374], [0.392, 9.707, 23.904], [3.895, 5.835, 22.433], [4.313, 7.302, 18.764], [7.326, 2.988, 19.988], [7.401, 2.02, 23.974], [3.897, 0.588, 22.446], [0.398, 4.463, 23.901], [9.228, 6.143, 16.167], [5.65, 9.674, 21.955], [2.147, 6.954, 22.136], [5.651, 3.17, 23.54], [2.15, 1.702, 22.151], [2.458, 7.856, 18.209], [5.646, 6.948, 22.143], [1.959, 9.765, 14.692], [2.144, 9.678, 21.95], [9.149, 4.427, 21.95], [2.15, 3.174, 23.536], [5.65, 1.699, 22.158], [3.942, 2.171, 17.175], [5.617, 1.02, 18.316], [9.147, 1.703, 22.154], [7.398, 0.585, 22.447], [0.361, 5.537, 20.35], [3.884, 8.74, 20.102], [4.589, 6.243, 17.049], [2.146, 8.418, 23.529], [4.082, 3.234, 19.192], [5.794, 4.345, 19.875], [0.396, 5.837, 22.428], [7.401, 4.46, 23.908], [9.141, 9.678, 21.953], [7.626, 1.536, 18.698], [8.735, 2.65, 15.712], [0.397, 7.267, 23.955], [6.533, 7.578, 14.47], [5.508, 6.052, 14.383], [3.218, 3.295, 14.084], [2.266, 1.932, 18.098], [2.806, 5.74, 16.185], [2.777, 1.871, 15.432], [9.104, 4.363, 19.742], [9.48, 9.842, 13.321], [0.428, 0.63, 14.182], [6.845, 8.29, 12.699], [9.018, 2.847, 17.816], [9.323, 0.417, 18.632], [3.781, 0.069, 14.326], [1.932, 5.261, 17.737], [5.99, 4.933, 16.176], [9.591, 4.41, 15.489], [4.316, 5.865, 20.095], [0.211, 1.485, 18.13], [0.351, 7.164, 16.644], [0.477, 3.02, 19.392], [7.593, 9.275, 15.324], [10.142, 9.471, 15.703], [2.074, 4.889, 14.728], [1.344, 10.187, 17.85]]}, "structure_after_r2SCAN": {"cell_angstrom": [10.5, 10.5, 29.0], "elements": "O O Si O Si O O O O O Si Si O O O O O O O Si O O Si O O O O O Si O O O O Si O Si O Si O O Si O O O Si O O O Si O Si Si Si Si Si O O O O O O O O O Si Si Si Si O Si O Si O O O Hf O O O O O O O Hf Hf O O O O O Hf Hf O O O O O O Hf Hf O O Hf O Hf O O Hf Hf O Hf Hf O O Hf O Hf O O Hf O O O O O O Hf O Hf O O Hf O O O Hf O Hf Hf O O Hf Hf O Nb O Lu O Nb O Lu O Lu O O O Lu O Nb O O Nb O O O O O O", "tags": "111011001000011111000100110010101011101010011011010000000011000001111111212212121112222111212211112111111221122112221222212122221122111211222112111111111111111111111111", "positions_angstrom": [[2.293, 3.421, 11.841], [10.19, 4.651, 9.259], [1.171, 0.652, 8.98], [2.556, 7.418, 8.495], [9.048, 9.045, 14.779], [4.881, 1.864, 13.532], [2.048, 0.667, 7.668], [3.734, 3.728, 5.735], [1.313, 9.646, 9.597], [0.396, 8.59, 7.451], [4.088, 7.032, 8.145], [5.14, 9.681, 6.616], [4.251, 5.845, 7.057], [2.337, 0.936, 12.509], [8.668, 7.501, 14.234], [8.011, 4.085, 12.134], [0.236, 7.271, 9.676], [0.691, 5.5, 11.497], [7.866, 5.01, 7.346], [4.957, 4.532, 6.419], [5.914, 10.472, 7.817], [8.105, 0.04, 9.252], [1.022, 4.642, 8.308], [4.654, 8.32, 7.355], [6.922, 1.722, 11.843], [6.317, 8.926, 9.98], [7.579, 8.41, 7.646], [7.849, 2.363, 8.085], [8.333, 2.5, 12.088], [9.134, 9.117, 5.574], [9.153, 2.225, 13.456], [1.551, 3.405, 7.396], [7.078, 4.251, 9.706], [1.189, 8.236, 8.799], [5.158, 10.302, 12.068], [10.135, 5.927, 10.317], [4.518, 7.928, 11.58], [7.139, 3.821, 8.165], [3.431, 5.618, 11.588], [9.204, 5.132, 5.203], [2.113, 4.864, 11.078], [6.347, 9.361, 5.54], [3.873, 10.435, 5.943], [2.2, 4.814, 9.443], [5.802, 8.921, 11.512], [7.524, 7.031, 5.459], [6.08, 5.756, 11.557], [10.227, 1.202, 8.548], [2.306, 0.413, 6.085], [1.813, 1.702, 10.002], [7.704, 5.474, 5.797], [7.001, 9.549, 8.641], [0.225, 5.644, 5.59], [2.143, 3.384, 5.855], [7.676, 8.526, 6.021], [5.615, 3.677, 7.636], [6.231, 4.824, 5.39], [2.024, 1.841, 5.351], [4.834, 6.498, 9.446], [9.054, 2.129, 10.65], [0.423, 7.21, 5.134], [0.58, 5.734, 7.184], [1.295, 9.807, 5.419], [1.266, 4.502, 5.026], [0.193, 8.676, 5.859], [4.709, 6.426, 11.052], [7.438, 5.083, 11.026], [8.768, 1.502, 9.165], [8.61, 6.173, 10.744], [5.385, 1.421, 12.09], [4.316, 1.98, 10.97], [2.708, 1.9, 11.299], [9.062, 7.028, 21.982], [6.889, 3.744, 15.115], [7.312, 9.781, 23.755], [5.565, 8.492, 23.376], [0.526, 8.208, 19.683], [2.067, 4.509, 21.792], [2.908, 7.748, 15.411], [3.816, 2.098, 23.814], [6.359, 4.416, 17.749], [5.23, 9.0, 14.814], [9.407, 6.01, 17.979], [9.069, 3.25, 23.38], [0.314, 0.665, 22.281], [5.57, 4.5, 21.795], [0.318, 2.099, 23.809], [10.33, 1.594, 16.039], [7.222, 6.627, 16.084], [4.263, 0.497, 16.135], [9.063, 8.493, 23.374], [5.279, 10.219, 19.726], [3.81, 9.783, 23.75], [7.314, 7.341, 23.802], [7.306, 1.284, 16.421], [3.619, 0.836, 20.167], [4.28, 3.93, 15.969], [7.212, 5.705, 20.124], [7.314, 5.91, 22.276], [6.04, 10.185, 16.471], [0.928, 0.833, 20.006], [5.673, 8.939, 18.074], [0.764, 6.536, 18.63], [7.099, 0.394, 20.122], [1.888, 9.534, 19.632], [3.811, 7.343, 23.802], [3.814, 4.538, 23.747], [2.249, 2.6, 19.924], [1.406, 8.833, 16.321], [0.31, 9.784, 23.746], [3.813, 5.912, 22.276], [4.302, 7.367, 18.606], [7.249, 3.07, 19.859], [7.318, 2.096, 23.816], [3.815, 0.665, 22.288], [0.316, 4.539, 23.743], [9.336, 6.378, 16.014], [5.568, 9.751, 21.797], [2.065, 7.031, 21.978], [5.569, 3.247, 23.382], [2.067, 1.779, 21.993], [2.471, 7.951, 18.027], [5.564, 7.025, 21.985], [1.679, 9.963, 14.767], [2.062, 9.755, 21.792], [9.067, 4.504, 21.792], [2.067, 3.25, 23.378], [5.567, 1.776, 22.0], [3.862, 2.271, 17.107], [5.496, 1.117, 18.155], [9.065, 1.779, 21.996], [7.316, 0.662, 22.289], [0.322, 5.539, 20.197], [3.84, 8.771, 19.962], [4.59, 6.356, 16.859], [2.063, 8.495, 23.371], [4.036, 3.253, 19.065], [5.715, 4.422, 19.745], [0.313, 5.914, 22.27], [7.319, 4.537, 23.75], [9.058, 9.754, 21.795], [7.515, 1.631, 18.559], [8.644, 2.772, 15.637], [0.315, 7.343, 23.798], [6.544, 7.69, 14.37], [5.509, 6.172, 14.263], [3.476, 3.501, 14.018], [2.157, 2.023, 17.934], [2.728, 6.003, 16.059], [2.551, 2.037, 15.059], [8.995, 4.5, 19.553], [9.684, 10.086, 13.779], [0.608, 1.154, 14.088], [6.869, 8.36, 12.564], [8.918, 2.949, 17.69], [9.187, 0.484, 18.513], [3.615, 0.017, 14.175], [2.213, 5.289, 17.759], [6.028, 5.065, 16.072], [9.451, 4.577, 15.408], [4.262, 5.938, 19.945], [0.107, 1.516, 18.046], [0.824, 6.764, 16.353], [0.359, 3.064, 19.269], [7.53, 9.361, 15.321], [9.861, 8.633, 16.169], [2.259, 5.105, 14.526], [1.26, 10.252, 17.74]]}, "run_times": ["melt and quench of 2 cells with the learned potential PET-MAD, 64 runs (168 atoms): 2,389 to 7,216 s each on 4 vCPUs (AMD EPYC, Intel Xeon).", "r²SCAN relaxation, 128 runs (168 atoms): 129 to 948 s each on 16 vCPUs (AMD EPYC, Intel Xeon).", "HSE06 single point, 4 runs (168 atoms): 418 to 875 s each on 16 vCPUs (AMD EPYC, Intel Xeon)."]}